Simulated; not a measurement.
{"material": "amorphous Si₆₉Al₃₁ oxynitride with 28% N", "family": "silicate glasses and oxynitrides", "design": {"base": "Si", "second": "Al", "second_percent": 31, "third": null, "third_percent": 0, "fourth": null, "fourth_percent": 0, "nitrogen": 28}, "nominal_atomic_percent": {"Al": 11.84, "N": 17.31, "O": 44.5, "Si": 26.35}, "method": "One cell of this glass, which learned potentials quenched from the melt and DFT then relaxed. One cell's values scatter about the glass's. Springs kept the hot anions from pairing. So fast a quench leaves more disorder than a real glass has, and the composition may really crystallise or unmix. VASP then calculated the cells in r²SCAN+rVV10 at one k-point, without spin. A cell counts as relaxed if no force is over 0.15 eV/Å. A learned potential proposes how the ions follow a strain or a field, and directions in which it slides are pinned. That can leave one cell's modulus a fifth too high. The moduli are Voigt's averages, an upper bound. Neighbours are counted within 1.32 times the cation's usual distance to its three nearest anions, and their means are over the cations. The mean bond length averages each kind of bond's median. The formation energy is from the elements' crystals and molecules, whose runs had their own cutoff and k-meshes, with no correction. The electrons' responses are plain r²SCAN's. The spectrum is of independent electrons on a finer mesh, with the empty bands raised by HSE06's shift. Tauc's line is fitted where α is 30,000 to 200,000 per cm, and no gap is given where it ends well below the cells' lowest transitions. The index is at 633 nm, from ε∞ in a finite field, with that spectrum's dispersion.", "check_against_measurements": {"summary": "Against measurements on dense films and bulk glasses of oxides and oxynitrides, this method's mean error, and its root-mean-square error in a change, were: density 1% low and 5% (45 cases); Young's modulus 18% low and 21% (29 cases); index 1% high and 3% (34 cases); dielectric constant κ 3% low and 37% (76 cases); Tauc gap 13% low and 23% (31 cases, and 1 with no value). Over amorphous materials of all sorts, they were 1% high and 2% for 50 bond lengths, and 1% high and 13% for 53 coordination numbers. No formation energy or thermal conductivity was compared.", "properties": {"density": {"bar": "met", "least_change_taken_as_resolved": "12%"}, "Young's modulus": {"bar": "missed, with an error in a change of 21% (23% among films), against a bar of 11% and 64% for predicting no change", "least_change_taken_as_resolved": "26%"}, "refractive index": {"bar": "missed, with an error in a change of 4.1% among films, against a bar of 3.5% and 19% for predicting no change", "least_change_taken_as_resolved": "7%"}, "dielectric constant κ": {"bar": "missed, with an error in a change of 37% (45% among films), against a bar of 15% and 90% for predicting no change", "least_change_taken_as_resolved": "57%"}, "Tauc gap": {"bar": "missed, with an error in a change of 23%, against a bar of 9% and 39% for predicting no change", "least_change_taken_as_resolved": "26%"}, "mean bond length": {"bar": "missed, with an error in a change of 2.7% among films, against a bar of 2% and 22% for predicting no change", "least_change_taken_as_resolved": "4%"}, "mean coordination number": {"bar": "missed, with an error in a change of 13% (15% among films), against a bar of 10% and 69% for predicting no change", "least_change_taken_as_resolved": "17%"}}}, "atoms_in_the_cell": {"Al": 12, "N": 18, "O": 45, "Si": 27}, "density_g_per_cm3": 2.687, "youngs_modulus_gpa": 129.361, "mean_coordination": 4.026, "mean_bond_length_angstrom": 1.701, "formation_energy_ev_per_atom": -2.407, "static_dielectric_constant": 6.304, "refractive_index": 1.68, "tauc_gap_ev": 5.441, "bulk_modulus_gpa": 85.221, "shear_modulus_gpa": 51.868, "electronic_dielectric_constant": 2.773, "hse06_gap_between_levels_at_gamma_ev": 4.021, "failures": [], "structure_from_the_learned_potential": {"cubic_cell_side_angstrom": 10.855, "positions_angstrom": {"Al": [[10.366, 3.145, 8.024], [0.221, 7.622, 7.972], [5.963, 10.653, 10.106], [7.301, 9.786, 7.175], [9.15, 8.617, 10.121], [3.842, 1.365, 7.974], [2.583, 7.061, 5.042], [2.747, 1.12, 1.92], [5.314, 8.269, 9.281], [4.424, 5.286, 10.624], [1.105, 4.459, 1.38], [7.694, 3.74, 9.628]], "N": [[10.544, 8.795, 0.727], [10.797, 1.437, 8.91], [9.087, 2.967, 6.664], [3.516, 6.525, 3.587], [7.217, 6.84, 4.133], [9.582, 7.316, 8.939], [1.894, 1.694, 3.494], [1.186, 3.92, 7.948], [3.786, 3.744, 4.558], [7.192, 10.803, 0.617], [1.33, 6.324, 1.631], [7.803, 5.42, 10.332], [9.307, 7.791, 5.03], [0.388, 9.594, 7.651], [9.025, 10.313, 9.458], [0.207, 6.236, 6.682], [2.87, 5.902, 6.502], [1.106, 3.207, 10.776]], "O": [[5.091, 1.203, 9.491], [10.521, 1.232, 5.044], [3.218, 8.068, 1.194], [8.056, 4.557, 2.885], [7.307, 8.111, 6.768], [2.935, 5.021, 9.806], [8.972, 0.21, 6.983], [10.098, 5.317, 4.43], [7.975, 1.369, 4.749], [2.338, 4.121, 2.718], [3.806, 2.095, 0.949], [5.437, 6.744, 10.284], [6.647, 6.436, 1.69], [8.283, 9.001, 2.535], [1.616, 10.447, 5.253], [9.554, 6.745, 2.409], [4.438, 7.592, 8.029], [8.003, 5.563, 6.474], [4.646, 9.503, 10.495], [6.325, 9.666, 8.686], [8.081, 2.108, 10.159], [1.019, 7.371, 4.347], [1.267, 3.919, 5.312], [5.559, 4.625, 3.123], [5.333, 3.763, 10.439], [0.295, 10.483, 2.905], [1.364, 0.5, 0.625], [2.892, 10.852, 7.585], [5.687, 8.881, 1.851], [6.453, 3.688, 5.592], [1.828, 7.411, 8.689], [3.17, 2.517, 9.251], [2.612, 8.443, 6.395], [10.47, 4.014, 2.137], [7.56, 8.112, 10.718], [9.502, 4.28, 9.076], [3.881, 5.494, 1.428], [9.957, 0.81, 0.681], [5.313, 1.64, 4.484], [6.357, 10.653, 6.04], [3.586, 10.487, 2.004], [10.338, 5.987, 0.125], [4.437, 2.409, 6.81], [6.917, 3.733, 8.108], [6.569, 10.697, 3.311]], "Si": [[10.638, 6.712, 5.139], [1.423, 4.982, 6.627], [9.134, 1.508, 5.832], [5.008, 2.941, 5.409], [10.804, 7.135, 1.187], [0.105, 10.34, 1.313], [2.967, 7.204, 7.589], [6.531, 0.632, 4.686], [7.626, 3.976, 6.697], [6.972, 9.852, 2.038], [4.25, 9.272, 1.254], [0.437, 1.66, 10.535], [9.335, 5.821, 9.684], [1.847, 9.909, 6.774], [4.423, 2.438, 10.392], [6.958, 6.65, 0.152], [2.209, 3.25, 4.167], [0.857, 0.54, 4.197], [8.497, 0.637, 10.618], [2.895, 6.732, 2.017], [7.879, 7.009, 5.766], [8.564, 7.729, 3.484], [9.585, 4.999, 2.972], [6.809, 5.588, 3.043], [2.013, 3.782, 9.382], [10.152, 10.779, 8.245], [3.961, 4.883, 3.269]]}}, "structure_relaxed_by_dft": {"cubic_cell_side_angstrom": 10.828, "positions_angstrom": {"Al": [[10.335, 3.136, 7.989], [0.224, 7.611, 7.955], [5.961, 10.644, 10.079], [7.273, 9.781, 7.146], [9.129, 8.599, 10.098], [3.854, 1.358, 7.966], [2.597, 7.068, 5.038], [2.756, 1.139, 1.923], [5.337, 8.254, 9.261], [4.413, 5.29, 10.59], [1.101, 4.449, 1.372], [7.65, 3.732, 9.613]], "N": [[10.519, 8.767, 0.715], [10.777, 1.432, 8.872], [9.056, 2.946, 6.63], [3.519, 6.523, 3.58], [7.185, 6.794, 4.135], [9.558, 7.297, 8.916], [1.883, 1.689, 3.488], [1.181, 3.908, 7.917], [3.766, 3.758, 4.566], [7.17, 10.785, 0.642], [1.319, 6.303, 1.643], [7.781, 5.411, 10.298], [9.273, 7.777, 5.01], [0.383, 9.566, 7.619], [9.007, 10.3, 9.455], [0.204, 6.232, 6.663], [2.864, 5.893, 6.489], [1.104, 3.205, 10.74]], "O": [[5.092, 1.218, 9.46], [10.498, 1.187, 5.059], [3.167, 8.077, 1.188], [8.034, 4.509, 2.911], [7.287, 8.104, 6.752], [2.935, 5.02, 9.76], [8.917, 0.186, 6.97], [10.094, 5.318, 4.41], [7.949, 1.333, 4.713], [2.346, 4.103, 2.703], [3.807, 2.113, 0.946], [5.418, 6.742, 10.28], [6.663, 6.407, 1.699], [8.255, 8.962, 2.523], [1.649, 10.416, 5.238], [9.51, 6.704, 2.388], [4.445, 7.564, 8.027], [7.996, 5.552, 6.486], [4.639, 9.492, 10.46], [6.325, 9.66, 8.664], [8.05, 2.108, 10.154], [1.031, 7.387, 4.347], [1.249, 3.907, 5.297], [5.528, 4.576, 3.074], [5.342, 3.778, 10.407], [0.306, 10.446, 2.901], [1.376, 0.499, 0.619], [2.882, 0.007, 7.59], [5.66, 8.822, 1.829], [6.439, 3.701, 5.564], [1.826, 7.396, 8.678], [3.172, 2.523, 9.219], [2.635, 8.43, 6.39], [10.455, 3.97, 2.142], [7.534, 8.1, 10.682], [9.465, 4.264, 9.035], [3.859, 5.497, 1.411], [9.946, 0.814, 0.69], [5.297, 1.665, 4.434], [6.305, 10.654, 6.039], [3.593, 10.481, 2.003], [10.323, 5.94, 0.115], [4.443, 2.389, 6.79], [6.888, 3.704, 8.085], [6.5, 10.602, 3.33]], "Si": [[10.615, 6.72, 5.123], [1.42, 4.976, 6.606], [9.096, 1.481, 5.81], [4.995, 2.948, 5.39], [10.776, 7.106, 1.17], [0.122, 10.305, 1.308], [2.974, 7.183, 7.584], [6.487, 0.627, 4.663], [7.61, 3.962, 6.68], [6.937, 9.807, 2.034], [4.23, 9.256, 1.239], [0.448, 1.656, 10.495], [9.309, 5.801, 9.648], [1.852, 9.885, 6.765], [4.424, 2.455, 10.361], [6.941, 6.636, 0.159], [2.201, 3.242, 4.16], [0.863, 0.525, 4.193], [8.477, 0.641, 10.617], [2.882, 6.734, 2.018], [7.854, 6.988, 5.759], [8.526, 7.69, 3.471], [9.562, 4.962, 2.968], [6.781, 5.542, 3.048], [2.006, 3.781, 9.347], [10.123, 10.747, 8.228], [3.939, 4.873, 3.252]]}}, "run_times": ["melt and quench on the learned potential PET-MAD-S 1.6 (with VASP's single points, to correct its pressure), 6 runs (97 to 102 atoms): 4,432 to 5,865 s each on 4 vCPUs (AMD EPYC, Intel Xeon).", "r²SCAN+rVV10 relaxation in VASP, 6 runs (97 to 102 atoms): 293 to 404 s each on 16 vCPUs (AMD EPYC, Intel Xeon).", "r²SCAN response to a field in VASP, 4 runs (97 to 102 atoms): 632 to 1,568 s each on 16 vCPUs (AMD EPYC, Intel Xeon).", "r²SCAN+rVV10 force constants in VASP, 4 runs (97 to 102 atoms): 353 to 590 s each on 16 vCPUs (AMD EPYC, Intel Xeon).", "r²SCAN+rVV10 elastic constants in VASP, 6 runs (97 to 102 atoms): 682 to 966 s each on 16 vCPUs (AMD EPYC).", "HSE06 levels in VASP, 4 runs (97 to 102 atoms): 112 to 145 s each on 16 vCPUs (AMD EPYC).", "r²SCAN optical spectrum in VASP, 4 runs (97 to 102 atoms): 526 to 947 s each on 16 vCPUs (AMD EPYC)."]}